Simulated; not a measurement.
{"formula": "RbBrF6", "space_group": "R-3m", "property": "Seebeck coefficient against doping and temperature", "of": {"carriers": "holes"}, "method": {"name": "Boltzmann equation at a constant relaxation time, on r²SCAN's bands with spin–orbit coupling", "program": "The DFT code and BoltzTraP2 26.3.1", "known_error": "In our only tests with gaps over 1 eV in r²SCAN, on three oxides and TiCoSb, whose gaps reach 2.2 eV, it fell short of all 14 measured coefficients, typically by a third."}, "notes": ["BoltzTraP2 interpolated the bands from 55 k-points that symmetry leaves distinct, and misses further points near the edges by about 1 meV.", "Each mass is that of one parabolic band with as many holes and the same conductivity or Seebeck coefficient.", "The values without an axis are for grains of all orientations side by side.", "While one sign of carrier conducts, the coefficient depends on how the relaxation time changes with energy, and not on its length. The second set of values has scattering in proportion to the density of states, which in doped crystals missed measurements by more, nearly always falling short, and sometimes had the wrong sign.", "Doping only moves the Fermi level in the static crystal's bands, which is crude at 10²¹ per cm³. Phonon drag and polarons are left out, and whether the crystal can be so doped or so heated isn't calculated.", "The remaining notes are on the crystal's structure and ground state.", "The gap of a halide in r²SCAN is typically 25 to 35% too narrow, by our tests."], "caution": "Some of these results are doubtful; see the notes after them.", "structure": {"cell": {"a": 7.761, "c": 7.575}, "sites": [["Rb", "3a", 0, 0, 0], ["Br", "3b", 0, 0, 0.5], ["F", "18h", 0.1127, 0.8873, 0.6469]], "relaxed_in": "r²SCAN", "starting_structure": "a calculated one from the Materials Cloud three-dimensional crystals database, as copied in the data set Massive Atomic Diversity"}, "values": {"net_doping_per_cm3": [1e+18, 1e+19, 1e+20, 1e+21], "seebeck_coefficient_microvolt_per_K": {"300 K": [767, 569, 372, 181], "600 K": [822, 623, 425, 226], "900 K": [838, 639, 441, 240]}, "seebeck_coefficient_with_scattering_by_density_of_states_microvolt_per_K": {"300 K": [711, 513, 317, 138], "600 K": [834, 635, 438, 251], "900 K": [884, 685, 487, 292]}, "seebeck_coefficient_by_axis_microvolt_per_K": {"a": {"300 K": [778, 579, 382, 192], "600 K": [833, 635, 436, 238], "900 K": [848, 650, 451, 250]}, "c": {"300 K": [760, 561, 364, 173], "600 K": [812, 613, 415, 215], "900 K": [828, 629, 430, 229]}}, "conductivity_over_relaxation_time_1e18_per_ohm_m_s": {"300 K": [0.0045, 0.045, 0.45, 4.1], "600 K": [0.0031, 0.031, 0.31, 2.9], "900 K": [0.0024, 0.024, 0.24, 2.3]}, "conductivity_over_relaxation_time_by_axis_1e18_per_ohm_m_s": {"a": {"300 K": [0.0029, 0.029, 0.29, 2.7], "600 K": [0.0022, 0.022, 0.22, 2.1], "900 K": [0.0018, 0.018, 0.18, 1.7]}, "c": {"300 K": [0.0078, 0.078, 0.77, 6.9], "600 K": [0.005, 0.05, 0.49, 4.6], "900 K": [0.0037, 0.037, 0.36, 3.4]}}, "fermi_level_below_the_valence_band_top_eV": {"300 K": [-0.17, -0.11, -0.05, 0.02], "600 K": [-0.4, -0.28, -0.16, -0.04], "900 K": [-0.64, -0.46, -0.28, -0.1]}, "conductivity_mass_in_electron_masses": {"300 K": [6.2, 6.2, 6.3, 6.9], "600 K": [9.0, 9.1, 9.1, 9.7], "900 K": [12, 12, 12, 12]}, "seebeck_mass_in_electron_masses": {"300 K": [8.3, 8.3, 8.3, 8.1], "600 K": [6.4, 6.4, 6.3, 6.0], "900 K": [4.8, 4.8, 4.8, 4.5]}, "highest_power_factor_over_relaxation_time_1e10_W_per_m_K2_s": {"300 K": 14, "600 K": 15, "900 K": 13}, "doping_at_that_power_factor_per_cm3": {"300 K": 1e+21, "600 K": 1e+21, "900 K": 1e+21}, "seebeck_coefficient_at_that_power_factor_microvolt_per_K": {"300 K": 181, "600 K": 226, "900 K": 240}, "gap_of_these_bands_eV": 4.01}, "ground_state": {"method": "r²SCAN", "program": "dft", "energy_above_hull_meV_per_atom": 0, "magnetic_order": "none"}, "notes_on_the_results": {"notes": ["The holes are so heavy that they may hop rather than move in bands, which the calculation assumes.", "The bands have a gap of 4.01 eV, against a gap of 4.23 eV without spin–orbit coupling.", "Within 0.3 eV of their top, the valence bands have maxima at a point near k = (0, 0, 0.88) (2 valleys). Here k is in the reciprocal axes of the conventional cell. Valleys with a barrier of under 15 meV between them count as one.", "The highest power factor is sought among the dopings of 10¹⁷ to 10²¹ per cm³ that give the coefficient the carriers' own sign, and leave the Fermi level within 0.5 eV of the gap. At 300, 600 and 900 K it is still rising at one of those limits."]}, "run_times": {"this_property": ["r²SCAN+SOC single point with band energies, 2 runs (8 atoms, 108 k-points): 6 s (bands at 39 k-points) and 8 s (bands at 44 k-points) on 16 vCPUs (AMD EPYC).", "BoltzTraP2, band interpolation and Boltzmann transport (8 atoms, 4 bands, 55 irreducible k-points): 3 s on 4 vCPUs (AMD EPYC).", "BoltzTraP2, band interpolation and search for valleys (8 atoms, 4 bands, 55 irreducible k-points): 2 s on 4 vCPUs (AMD EPYC).", "Together these used 4.1 vCPU-minutes."]}}